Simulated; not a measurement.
{"what": "The passage of one Rh atom through monolayer h-BN with a single B vacancy, at 2% biaxial tension.", "series": ["Metals through monolayer h-BN with a single B vacancy, at 2% biaxial tension (the metal changes)", "Rh through monolayer h-BN with a single B vacancy, under biaxial tension (the strain changes)"], "method": "Plane-wave PAW DFT in our DFT code, with a smooth cutoff about 510 eV, Gaussian smearing of 0.01 eV, a dipole correction and a search for lower electronic states at each minimum and top. Structures, and every value that names no other method, are from r²SCAN+rVV10 on Γ alone, at its own lattice constant. The values of HSE06+rVV10, rev-vdW-DF2, RPBE are single points at those structures, and not their own minima or saddles. HSE06's rVV10 has our DFT code's own fitted damping. RPBE has no dispersion. The periodic cell is neutral, with one guest, and the sheet free-standing, with no substrate, metal film or field. Energies are static, with no zero-point or thermal terms, and with collinear spin and no spin–orbit coupling.", "search": "The learned potential PET-MAD-S 1.6 proposed the structures: it dropped the atom on up to ten spots of each face (or of one, where they're alike) and put it at 16 random places in the sheet, all within 2.3 Å of the defect's middle, and relaxed 14 ways through, of which 1 had its minima relaxed in DFT. The minima and tops given here were then relaxed in r²SCAN+rVV10, with every atom free and the cell fixed, the tops by a climbing elastic band. The atom was also dropped into the widest channel in r²SCAN+rVV10 itself. The path is the lowest over all those hops, which may be joined through copies by symmetry. Hops that looked far lower than the highest weren't climbed. No path was tried on which the atom stays behind in place of one of the sheet's, so a lower route may exist.", "lab_check": "The barriers are unchecked, as we found no measured one for a metal's passage through a known opening. Against related measurements, mostly on supported sheets or bulk crystals, r²SCAN+rVV10 missed two of our marks. Taking a top under the free atom's energy plus 0.3 eV as passable, it gave 4 of 5 reported outcomes (3 of them inferred with DFT's help), but not the only one that was blocked, Au at bilayer silica. For K on graphene it gave a binding 46% (0.46 eV) stronger, and a height just over 7% lower, than those on graphite, against marks of 25% and 7%. It met our marks on 6 bond lengths in graphene's holes (1.2% off on average; 4 are EXAFS fits of N-doped carbon powders) and on adatoms' sites and magnetism (5 of 6 right, but not Co's site).", "known_errors": "The search can miss a lower path or minimum. A second one, with other random starts and twice the effort, moved 5 of 58 random cases' barriers by over 0.1 eV: one down by 0.4 eV (53%), and four up by 8 to 14%. Another learned potential led DFT to a barrier over 0.1 eV lower in 2 of 27 (by 4 to 5%), and to such a deeper minimum in 1 of 28 (by 7% of its binding). Cells about twice as large moved 10 barriers by 0.05 eV on average (1.5% of their mean, but 45% of the smallest), and their binding energies by up to 7%, though the cases that depend most on the k-mesh weren't among them. In 4 cases VASP, on the same structures, differed by up to 0.02 eV in the barrier (at most 8%) and up to 0.13 eV in the binding energy (29% of that one).", "definitions": "A minimum counts if the guest has pulled none of the sheet's atoms from its place and lies within 3.1 Å of the defect's axis, or else only where no other was found. A landing is the lowest such one that an atom dropped from that side relaxed into, which can lie within the sheet, or at which the proposed paths stopped at over 0.5 Å from the middle on that side, if the way from there has the same top. A barrier is the path's top over that landing, so it leaves out the energy to get away again afterwards. The binding energy is the free atom's and the empty sheet's, less that of the deepest minimum that counts, which needn't lie on the path. A height is over the sheet's middle plane, as that lies about the atom. The solid metal is fcc Rh.", "empty_sheet": {"cell": "N36B35", "unstrained_lattice_constant_A": 2.499, "faces_are_alike": true, "widest_straight_channel_radius_to_the_nuclei_A": 1.67, "buckling_A": 0.0, "cell_moment_muB": {"r²SCAN+rVV10": 1.0, "HSE06+rVV10": 1.0, "rev-vdW-DF2": 1.0, "RPBE": 1.0}, "highest_filled_and_lowest_empty_level_from_the_upper_vacuum_eV": {"r²SCAN+rVV10": [-6.12, -4.8], "HSE06+rVV10": [-6.67, -4.45]}, "about": "This is the lowest form that was found from starts near the plain cut. One whose atoms have hopped to other sites could be lower.", "largest_move_as_the_opening_relaxed_A": 0.23}, "free_atom_moment_muB": {"r²SCAN+rVV10": 3.0, "HSE06+rVV10": 3.0, "rev-vdW-DF2": 3.0, "RPBE": 3.0}, "outcome": "In r²SCAN+rVV10 the opening holds the atom 7.3 eV more tightly than the perfect sheet does, so getting away costs more than passing.", "energies": {"barrier_from_above_eV": {"r²SCAN+rVV10": 2.09, "HSE06+rVV10": 2.17, "rev-vdW-DF2": 2.04, "RPBE": 2.26}, "binding_energy_eV": {"r²SCAN+rVV10": 8.46, "HSE06+rVV10": 8.44, "rev-vdW-DF2": 9.01, "RPBE": 7.87}, "top_over_the_free_atom_eV": {"r²SCAN+rVV10": -6.36, "HSE06+rVV10": -6.27, "rev-vdW-DF2": -6.96, "RPBE": -5.61}, "deepest_minimum_over_the_solid_metal_eV": {"r²SCAN+rVV10": -2.67}, "top_over_the_solid_metal_eV": {"r²SCAN+rVV10": -0.58}, "deepest_minimum_over_an_adatom_on_the_perfect_sheet_eV": {"r²SCAN+rVV10": -7.31, "HSE06+rVV10": -7.35, "rev-vdW-DF2": -7.54, "RPBE": -7.14}, "top_over_an_adatom_on_the_perfect_sheet_eV": {"r²SCAN+rVV10": -5.21, "HSE06+rVV10": -5.18, "rev-vdW-DF2": -5.49, "RPBE": -4.88}}, "agreement": {"barrier_from_above": "The 4 functionals span 0.22 eV (11% of r²SCAN+rVV10's value), and agree on the sign.", "binding_energy": "The 4 functionals span 1.14 eV (13% of r²SCAN+rVV10's value), and agree on the sign.", "top_over_the_free_atom": "The 4 functionals span 1.35 eV (21% of r²SCAN+rVV10's value), and agree on the sign."}, "rates": {"about": "log₁₀ of the passages a second of an atom at the upper landing, by Arrhenius's law with an assumed, and not calculated, attempt frequency of 10¹³ per second. It leaves out getting away on the far side, and the atom's leaving by easier ways.", "at_100_C": {"r²SCAN+rVV10": -15.2, "HSE06+rVV10": -16.3, "rev-vdW-DF2": -14.6, "RPBE": -17.5, "spread_in_decades": 3.0}, "at_400_C": {"r²SCAN+rVV10": -2.6, "HSE06+rVV10": -3.2, "rev-vdW-DF2": -2.3, "RPBE": -3.9, "spread_in_decades": 1.6}}, "landing_from_above": {"height_A": 1.06, "nearest_neighbours_A": {"N": [1.9, 1.9, 1.9]}, "guest_hirshfeld_moment_muB": 0.0, "guest_bader_charge_e": 0.89, "largest_move_of_a_sheet_atom_A": 0.33, "cell_moment_muB": {"r²SCAN+rVV10": 0.0, "HSE06+rVV10": 0.0, "rev-vdW-DF2": 0.0, "RPBE": 0.0}, "highest_filled_and_lowest_empty_level_from_the_upper_vacuum_eV": {"r²SCAN+rVV10": [-5.18, -2.99], "HSE06+rVV10": [-5.93, -2.57]}}, "top_of_the_path": {"height_A": 0.02, "nearest_neighbours_A": {"N": [1.82, 1.82, 1.83]}, "guest_hirshfeld_moment_muB": 0.0, "guest_bader_charge_e": 0.82, "largest_move_of_a_sheet_atom_A": 0.44, "cell_moment_muB": {"r²SCAN+rVV10": 0.0, "HSE06+rVV10": 0.0, "rev-vdW-DF2": 0.0, "RPBE": 0.0}, "highest_filled_and_lowest_empty_level_from_the_upper_vacuum_eV": {"r²SCAN+rVV10": [-4.81, -3.4], "HSE06+rVV10": [-5.69, -2.99]}, "energy_of_bending_the_sheet_alone_eV": 0.61}, "path": {"about": "From above to below, in r²SCAN+rVV10. Energies count from the landing from above, and the images' include the smearing's entropy.", "steps": [{"minimum_eV": 0.0, "height_A": 1.06, "nearest_neighbours_A": {"N": [1.9, 1.9, 1.9]}}, {"hop": "climbed", "top_eV": 2.09, "images_height_A": [1.06, 0.88, 0.02, -0.71, -0.99, -1.06], "images_eV": [0.0, 0.24, 2.09, 0.52, 0.08, 0.0], "images_cell_moment_muB": [0, 0, 0, 0, 0, 0]}, {"minimum_eV": 0.0, "height_A": -1.06, "nearest_neighbours_A": {"N": [1.9, 1.9, 1.9]}}], "crosses_this_far_from_the_axis_A": 0.0}, "structures": {"about": "Cartesian positions in Å, from r²SCAN+rVV10, of the guest and of 24 of the sheet's atoms about its way.", "cell": [[15.296, 0.0, 0.0], [-7.648, 13.247, 0.0], [0.0, 0.0, 14.0]], "empty": ["N 1.46 -0.86 0.00", "B -1.32 2.24 0.00", "N -0.01 1.70 0.00", "N -1.29 3.72 0.00", "B 1.28 -2.26 0.00", "N 2.58 -2.98 0.00", "B 2.58 0.01 0.00", "N 3.86 -0.75 0.00", "B 1.30 2.23 0.00", "N 2.56 1.48 0.00", "B 0.00 4.44 0.00", "N 1.28 3.71 0.00", "B 3.84 -2.22 0.00", "B 3.83 2.21 0.00", "N -3.85 -0.74 0.00", "B -3.83 -2.21 0.00", "N -2.57 -2.96 0.00", "B -2.58 0.03 0.00", "N -1.45 -0.84 0.00", "B -3.84 2.22 0.00", "N -2.57 1.49 0.00", "B 0.00 -4.44 0.00", "B -1.27 -2.25 0.00", "N 0.00 -2.97 0.00"], "landing_from_above": ["Rh 0.00 0.00 1.24", "N 1.44 -0.83 0.33", "B -1.30 2.26 0.13", "N 0.00 1.66 0.33", "N -1.29 3.72 -0.01", "B 1.31 -2.25 0.14", "N 2.58 -2.97 -0.01", "B 2.61 -0.01 0.14", "N 3.86 -0.74 -0.01", "B 1.30 2.26 0.13", "N 2.56 1.48 0.12", "B 0.00 4.44 -0.03", "N 1.29 3.72 -0.01", "B 3.84 -2.22 -0.03", "B 3.83 2.21 0.03", "N -3.86 -0.74 -0.01", "B -3.84 -2.22 -0.03", "N -2.58 -2.97 -0.01", "B -2.61 -0.01 0.14", "N -1.44 -0.83 0.33", "B -3.83 2.21 0.03", "N -2.56 1.48 0.13", "B 0.00 -4.42 0.03", "B -1.31 -2.25 0.14", "N 0.00 -2.96 0.13"], "top_of_the_path": ["Rh 0.00 0.02 0.06", "N 1.55 -0.88 0.34", "B -1.31 2.31 -0.16", "N 0.00 1.78 -0.43", "N -1.30 3.76 -0.07", "B 1.35 -2.29 0.16", "N 2.61 -3.00 0.06", "B 2.67 -0.01 0.12", "N 3.91 -0.75 0.03", "B 1.31 2.31 -0.16", "N 2.55 1.48 -0.03", "B 0.00 4.46 -0.07", "N 1.30 3.76 -0.07", "B 3.87 -2.23 0.03", "B 3.83 2.21 -0.02", "N -3.91 -0.75 0.03", "B -3.87 -2.23 0.03", "N -2.61 -3.00 0.05", "B -2.67 -0.01 0.12", "N -1.55 -0.88 0.34", "B -3.83 2.21 -0.02", "N -2.55 1.48 -0.03", "B 0.00 -4.43 0.06", "B -1.35 -2.29 0.16", "N 0.00 -2.95 0.14"]}, "run_times": ["relaxation with r²SCAN+rVV10 in our DFT code (2 atoms): 4 s on 8 vCPUs (AMD EPYC).", "starting structures, relaxed by the learned potential PET-MAD-S 1.6 (71 atoms): 70 s on 4 vCPUs (AMD EPYC).", "r²SCAN+rVV10 relaxations in our DFT code, with searches for lower electronic states, 17 runs (71 to 72 atoms): 82 to 482 s each on 16 vCPUs (AMD EPYC, Intel Xeon).", "a search for resting places and paths, by the learned potential PET-MAD-S 1.6 (72 atoms): 357 s on 8 vCPUs (Intel Xeon).", "r²SCAN+rVV10 climbing elastic band in our DFT code, with a search for lower electronic states at its top, 2 runs (72 atoms): 306 to 360 s each on 16 vCPUs (Intel Xeon).", "single points in our DFT code, with searches for lower electronic states, by r²SCAN+rVV10, rev-vdW-DF2, RPBE, 4 runs (1 to 72 atoms): 53 to 166 s each on 16 vCPUs (AMD EPYC, Intel Xeon).", "HSE06+rVV10 single point in our DFT code, started from r²SCAN+rVV10's, with searches for lower electronic states, 4 runs (1 to 72 atoms): 14 to 22 s each on one H200.", "single points in our DFT code, with searches for lower electronic states, by r²SCAN+rVV10 (71 atoms): 60 s on 16 vCPUs (AMD EPYC).", "r²SCAN+rVV10 relaxation of the solid metal in our DFT code (1 atoms): 10 s on 8 vCPUs (AMD EPYC)."]}